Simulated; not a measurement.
{"formula": "PdCuAu2", "space_group": "P4/mmm", "property": "Mössbauer parameters", "of": {"nucleus": "197Au"}, "method": {"name": "r²SCAN", "program": "dft", "known_error": "Those of linear gold(I) were 11 to 38% too small, and those of square-planar gold(III) up to 1.9 mm/s off, most of all where the measured one is near zero."}, "notes": ["Spin–orbit coupling is left out, which can move the gradients at and beside Au. In our tests it moved some heavy elements' by next to nothing, and Bi's in Bi₂Se₃ by over half."], "values": {"sites": {"Au": {"isomer_shift_mm_per_s": null, "quadrupole_splitting_mm_per_s": 0.26, "Vzz_1e21_V_per_m2": 2.47, "asymmetry": 0, "Vzz_axis": "along c"}}}, "structure": {"cell": {"a": 2.933, "c": 7.132}, "sites": [["Pd", "1a", 0, 0, 0], ["Cu", "1b", 0, 0, 0.5], ["Au", "2h", 0.5, 0.5, 0.2669]], "relaxed_in": "r²SCAN", "starting_structure": "a calculated one from the Alexandria database"}, "ground_state": {"method": "r²SCAN", "program": "dft", "energy_above_hull_meV_per_atom": 13, "magnetic_order": "none"}, "notes_on_the_results": {"notes": ["The parameters are for atoms at rest. Velocities are for the γ ray of 77.3 keV. The splitting has the sign of eQVzz, for the ground level's tabulated quadrupole moment Q of +547 mb (Stone, IAEA, INDC(NDS)-0833, 2021).", "At Au the isomer shift comes out as +1.03 mm/s.", "At Au, a coarser mesh of k-points changes the quadrupole splitting by 0.02 mm/s.", "By Löwdin's projections in the DFT code, Au's d orbitals hold 9.76 electrons, and dxy + dx²−y² − (dxz + dyz)/2 − dz² is 0.00, with z along the axis of Vzz. These counts move charge from anions to cations, so they compare only between sites with like neighbours, and to about 0.03 electron. A positive imbalance makes Vzz more positive, but uneven p orbitals, which aren't counted, often outweigh it.", "The isomer shift is against a source in Pt, from the density at the nucleus by a straight line that is fitted to the measured shifts of 12 sites. It misses those by nearly a fifth of their range, so the shift isn't given as a value."]}, "run_times": {"this_property": ["r²SCAN single point with electric field gradients (4 atoms, 15,884 k-points): 1.8 min on 4 vCPUs (Intel Xeon).", "r²SCAN single point with electric field gradients on a coarser k-mesh as a check (4 atoms, 6,272 k-points): 26 s on 4 vCPUs (Intel Xeon).", "r²SCAN single point (4 atoms, 3,468 k-points): 40 s on 4 vCPUs (Intel Xeon).", "Together these used 12 vCPU-minutes."]}}